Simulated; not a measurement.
{"formula": "MgPd2Si2", "space_group": "Fmmm", "property": "Bader charges", "method": {"name": "r²SCAN, with Bader's analysis of the density", "program": "our DFT code", "known_error": "In our tests on over 100 crystals, our DFT code's and VASP's mean charges of an element differed by 0.01 e in the median, and by about 0.3 e at most, in perchlorates, where our DFT code's match a calculation with all the electrons."}, "notes": ["A Bader charge is not an oxidation state: in a salt it's usually smaller, and in an alloy it also counts how the atoms share the space.", "Our own script averages the atoms' charges, and gives any maximum of the density on a bond between two like atoms of a non-metal or metalloid to those atoms.", "Electrons between the atoms, as in an electride, count as an atom's unless the density has a maximum there."], "structure": {"cell": {"a": 5.63, "b": 5.983, "c": 9.698}, "sites": [["Mg", "4a", 0, 0, 0], ["Pd", "8f", 0.25, 0.25, 0.25], ["Si", "8i", 0, 0, 0.3834]], "relaxed_in": "r²SCAN", "starting_structure": "a calculated one from the Alexandria database"}, "values": {"mean_charges_e": {"Mg": 1.65, "Pd": -0.93, "Si": 0.11}, "mean_basin_volumes_Å3": {"Mg": 6.7, "Pd": 20.7, "Si": 16.8}}, "ground_state": {"method": "r²SCAN", "program": "our DFT code", "energy_above_hull_meV_per_atom": 67, "magnetic_order": "none"}, "run_times": {"this_property": ["Our DFT code, r²SCAN single point with Bader charges (5 atoms, 1,125 k-points): 16 s on 4 vCPUs (AMD EPYC)."]}}